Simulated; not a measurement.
{"formula": "Tl2Ra2Ca2Cu3O10", "space_group": "Imm2", "property": "band gap", "method": {"name": "HSE06, without phonons or spin–orbit coupling", "program": "dft", "known_error": "In our tests HSE06 left no gap in two magnets that are measured to have one of about 1 eV or more."}, "notes": ["The calculation keeps the crystal's symmetry, so it could miss a gap that needs orbitals or charges to order, or atoms to pair.", "The remaining notes are on the crystal's structure and ground state.", "Nearly all the compounds of Ra from which the hull is built are copies of like elements' compounds, so a missing competing phase is likelier than usual.", "r²SCAN binds monovalent Cu in oxides too weakly against divalent Cu and the metal, by about 0.1 eV for each Cu atom in our test against measurement. So it makes Cu₂O unstable against CuO and Cu, though the real one is stable.", "Without a U, r²SCAN can turn an insulating oxide or halide with moments into a metal.", "r²SCAN can give a metal moments that are too large, or that the real one lacks, and can choose the wrong order."], "values": {"band_gap_eV": 0.0, "sizes_of_the_largest_moments_within_atomic_spheres_μB": {"Cu": 0.64}}, "structure": {"cell": {"a": 3.854, "b": 37.157, "c": 3.868}, "sites": [["Tl", "4d", 0, 0.2193, 0], ["Ra", "4d", 0, 0.3604, 0.017], ["Ca", "4d", 0, 0.457, 0.0168], ["Cu", "2a", 0, 0, 0.0168], ["Cu", "4d", 0, 0.0826, 0.0169], ["O", "2a", 0, 0, 0.5168], ["O", "2b", 0, 0.5, 0.5168], ["O", "4d", 0, 0.0839, 0.5169], ["O", "4d", 0, 0.1651, 0.018], ["O", "4d", 0, 0.274, 0.1003], ["O", "4d", 0, 0.4161, 0.5168]], "relaxed_in": "r²SCAN", "starting_structure": "a guess, made by putting other elements into another crystal's structure, with its cell estimated from like compounds, by learned potentials and a fit to DFT's volumes"}, "ground_state": {"method": "r²SCAN", "program": "dft", "energy_above_hull_meV_per_atom": 12, "band_gap_eV": 0.0, "band_gap_with_spin_orbit_eV": 0.0, "magnetic_order": "antiferromagnetic"}, "notes_on_the_results": {"notes": ["The valence and conduction bands overlap, by at least 0.11 eV.", "The remaining notes are on the crystal's structure and ground state.", "Two compounds that might be among its lowest competing phases, Tl₇Ra₈Ca₈Cu₁₂O₃₉ (structure by analogy, space group I4/mmm, with 74 atoms in its primitive cell) and Tl₅Ra₆Ca₆Cu₉O₂₉ (structure by analogy, space group P4/mmm, with 55 atoms in its primitive cell), went uncalculated, so the energy above the hull may be too low."]}, "run_times": {"this_property": ["HSE06 single point with band energies, 2 runs (38 atoms, 9 k-points, bands at 3 k-points, spin-polarised): 2.2 min each on 32 vCPUs (Intel Xeon).", "PBEsol+U single point, 2 runs (38 atoms, 9 k-points, spin-polarised): 5.3 min each on 4 vCPUs (Intel Xeon).", "PBEsol+U search for the lowest filling of the orbitals (38 atoms, 9 k-points, spin-polarised, light settings): 7.0 min on 4 vCPUs (Intel Xeon).", "Together these used 3.5 vCPU-hours."]}}